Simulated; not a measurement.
{"formula": "Ru2TiGe", "space_group": "Fm-3m", "property": "surface energy and work function", "of": {"face": "(1 0 0)", "termination": "half a plane of Ru, with TiGe at 1.51 Å beneath it as cut"}, "method": {"name": "r²SCAN on a slab", "program": "dft", "known_error": "In our r²SCAN tests, work functions were 0.2 eV too low on average and up to 0.7 (37 faces of 16 crystals), and five elements' mean surface energies within 21% of measurement; compounds' are untested."}, "notes": ["The surface stress is rough: in our test on one face of a metal, it went from 0.8 to 1.9 N/m with the mesh and the thickness.", "The cut leaves half of one plane on each side, and a face that ends in a whole plane can have very different values.", "The cut breaks 21.9 Ru–Ge (2.62 Å), 21.9 Ru–Ru (3.02 Å), 21.9 Ru–Ti (2.62 Å) and 11.0 Ti–Ge (3.02 Å) bonds per nm², for the two new faces together.", "The slab is bare and stoichiometric. A learned potential (PET-OMat) chose its cut and starting positions, from which r²SCAN relaxed it. A reconstruction may have been missed, and no other thickness was tried.", "The remaining notes are on the crystal's structure and ground state.", "In an intermetallic compound, boride, carbide or silicide of a transition metal, the gap in r²SCAN can be too wide as well as too narrow."], "values": {"surface_energy_J_per_m2": 2.85, "work_function_eV": 3.49, "tensile_surface_stress_averaged_over_directions_N_per_m": 2.9, "outer_atoms_move_out_from_slab_middle_A": {"Ru": -0.24}}, "structure": {"cell": {"a": 6.039}, "sites": [["Ru", "8c", 0.25, 0.25, 0.25], ["Ti", "4a", 0, 0, 0], ["Ge", "4b", 0.5, 0.5, 0.5]], "relaxed_in": "r²SCAN", "starting_structure": "a calculated one from the Materials Cloud three-dimensional crystals database, as copied in the data set Massive Atomic Diversity", "slab": {"atoms": 40, "thickness_A": 15.1, "surface_cell": {"a": 6.04, "b": 6.04, "gamma": 90.0}}}, "ground_state": {"method": "r²SCAN", "program": "dft", "energy_above_hull_meV_per_atom": 0, "magnetic_order": "none"}, "notes_on_the_results": {"notes": ["Another cut of this face gives 2.94 J/m², as the mean of its two sides."]}, "run_times": {"this_property": ["The learned potential PET-OMat, first guess at the structure, which DFT may not use (4 atoms): 14 s on 4 vCPUs (AMD EPYC).", "The learned potential PET-OMat, screening and relaxations of candidate slabs, 3 runs (at most 112 atoms): from 25 s (1 face) to 50 s (8 faces) on 16 vCPUs, summing to 1.7 min.", "r²SCAN relaxation in a fixed cell (28 atoms, 54 k-points, cell with vacuum, 4 steps): 4 s on one H100 GPU.", "r²SCAN relaxation in a fixed cell, 5 runs (cell with vacuum): from 17 s (16 atoms, 81 k-points, 5 steps) to 75 s (32 atoms, 45 k-points, 6 steps) on 16 vCPUs, summing to 3.6 min.", "r²SCAN single point, 6 runs: from 18 s (20 atoms, 169 k-points, cell with vacuum) to 2.3 min (32 atoms, 104 k-points, cell with vacuum) on 16 vCPUs (AMD EPYC), summing to 5.3 min.", "r²SCAN single point, 5 runs: from 28 s (4 atoms, 3,211 k-points) to 65 s (16 atoms, 169 k-points, cell with vacuum) on 4 vCPUs, summing to 3.4 min.", "Together these used 3.1 vCPU-hours and 4 s of an H100.", "These runs were for 6 cuts of its faces together."]}}